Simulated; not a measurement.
{"formula": "CoIr2", "space_group": "Immm", "property": "relaxed structure and formation energy", "method": {"name": "r²SCAN", "program": "our DFT code", "known_error": "On magnetic metals in our tests, it missed measured formation enthalpies by 0.08 eV per atom and volumes by 2% on average. Its competing phases and elements may have used one too. Put on one zero, their energies agreed within 0.13 meV per atom in nine of ten, but about one magnetic run in fifty ended in another state."}, "notes": ["A learned potential took the relaxation's first steps, and DFT finished it. No distortion of lower symmetry was looked for, except any that an order of spins or orbitals brings, so the crystal may be unstable against one.", "The values with spin–orbit coupling rest on a further run, with no atom moved and the spins started along c. All the others leave it out. In our tests on six compounds, our DFT code and VASP differed by 0.01 eV per atom on average in the coupling's effect on the formation energy.", "The hull is built from a list of measured and predicted phases of these elements, in the same method. Most of those were relaxed by a learned potential and then loosely by DFT, which in a few left the potential's cell as it was.", "In our tests the cohesive energies of 22 transition metals missed by 0.4 eV per atom on average, and a compound carries its elements' errors in proportion.", "The states at the Fermi level are averaged over about 0.1 eV.", "The formation energy is relative to ferromagnetic fcc Co (lower in r²SCAN than its usual form) and fcc Ir.", "Our list of phases has no other structure of this formula, so none was compared.", "r²SCAN puts the magnetic metals Cr, Fe and Co too low in energy beside many of their compounds, so one that has been made can seem unstable, most of all where that element is among its competing phases. In our tests, the formation energies of CoSb, Co₂P, Zr₂Co, HfCo₂, FeGe, FeSi and Cr₃Si lay about 0.1 to 0.2 eV per atom above measured ones, but those of Pt's alloys with Cr or Fe (CrPt₃, FePt, FePt₃ and Fe₃Pt) lay about as far below.", "r²SCAN can give a metal moments that are too large, or that the real one lacks, and can choose the wrong order."], "caution": "Some of these results are doubtful; see the notes after them.", "values": {"formation_energy_eV_per_atom": 0.047, "energy_above_hull_meV_per_atom": 47, "cohesive_energy_eV_per_atom": 6.28, "band_gap_eV": 0.0, "states_at_fermi_level_per_eV_per_atom": 1.11, "unenhanced_sommerfeld_coefficient_mJ_per_K2_per_mol_of_atoms": 2.62, "density_g_per_cm3": 18.64, "volume_Å3_per_atom": 13.17, "magnetic_order": "ferromagnetic", "kind_of_order_is_decided_in_this_method": false, "net_moment_μB_per_formula_unit": 1.63, "formation_energy_with_spin_orbit_eV_per_atom": 0.035, "band_gap_with_spin_orbit_eV": 0.0, "states_at_fermi_level_with_spin_orbit_per_eV_per_atom": 1.09, "dimensions_of_bonding": 3, "is_polar": false, "nearest_neighbours_Å": {"Ir–Ir": 2.61, "Co–Ir": 2.64}, "neighbours": {"Co": "10 Ir (8 at 2.64 and 2 at 2.66 Å) and 2 Co at 2.68 Å [cuboctahedron]", "Ir": "7 Ir (1 at 2.61, 4 at 2.66 and 2 at 2.68 Å) and 5 Co (4 at 2.64 and 1 at 2.66 Å) [cuboctahedron]"}, "lowest_mixture_of_other_formulas": [{"formula": "Ir", "share_of_atoms": 0.667}, {"formula": "Co", "share_of_atoms": 0.333}], "energy_above_that_mixture_meV_per_atom": 47}, "structure": {"cell": {"a": 2.68, "b": 3.721, "c": 7.92}, "sites": [["Co", "2a", 0, 0, 0], ["Ir", "4i", 0, 0, 0.3352]], "relaxed_in": "r²SCAN", "before_relaxation": {"source": "a calculated one from the Alexandria database", "space_group": "Immm", "cell": {"a": 2.703, "b": 3.725, "c": 7.944}, "sites": [["Co", "2a", 0, 0, 0], ["Ir", "4i", 0, 0, 0.3358]]}}, "notes_on_the_results": {"notes": ["The relaxed crystal is itself among the listed phases, one from Alexandria.", "The magnetic order is undecided, since the lowest states are too close to rank with confidence."]}, "run_times": {"relaxation_and_ground_state": ["The learned potential PET-OMat, first guess at the structure, which DFT may not use (3 atoms): 8 s on 4 vCPUs (AMD EPYC).", "Our DFT code, r²SCAN single point, 9 runs: from 4 s (3 atoms, 240 k-points, spin-polarised) to 20 s (6 atoms, 576 k-points, spin-polarised, light settings) on 4 vCPUs, summing to 1.7 min.", "Our DFT code, r²SCAN single point, 5 runs (spin-polarised): from 14 s (12 atoms, 288 k-points, light settings) to 21 s (6 atoms, 2,592 k-points) on 16 vCPUs (AMD EPYC), summing to 91 s.", "Our DFT code, r²SCAN relaxation (3 atoms, 960 k-points, spin-polarised, 7 steps): 17 s on 4 vCPUs (AMD EPYC).", "Our DFT code, r²SCAN relaxation, 3 runs (spin-polarised): from 8 s (6 atoms, 480 k-points, 6 steps) to 19 s (3 atoms, 5,184 k-points, 5 steps) on 16 vCPUs (AMD EPYC), summing to 41 s.", "Our DFT code, r²SCAN single point with band energies (3 atoms, 5,184 k-points, bands at 814 k-points, spin-polarised): 11 s on 16 vCPUs (AMD EPYC).", "Our DFT code, r²SCAN single point with density of states (3 atoms, 3,888 k-points, spin-polarised): 12 s on 16 vCPUs (AMD EPYC).", "Our DFT code, r²SCAN+SOC single point with density of states (3 atoms, 3,888 k-points): 79 s on 16 vCPUs (AMD EPYC).", "Together these used 71 vCPU-minutes."]}}